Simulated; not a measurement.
{"formula": "Na3Sb", "space_group": "P6_3/mmc", "property": "relaxed structure and ground state", "method": {"name": "PBE", "program": "VASP 6.6.1", "in_general": "The crystal is relaxed with density functional theory in VASP, a plane-wave PAW code, using PBE, a GGA functional, with spin. DFT starts from a learned potential's guess (PET-MAD or PET-OMat) where that lies near the starting structure, and from the starting structure too where the guess goes far. A few collinear magnetic orders are tried wherever a moment survives, and the relaxation keeps the starting symmetry unless such an order lowers it. All this is at 0 K, for perfectly ordered crystals, without zero-point energy, spin–orbit coupling, a Hubbard U or long-range dispersion forces. VASP gives the energies, forces and stresses, and our own optimiser moves the atoms and the cell, with the stress corrected for the finite cutoff."}, "values": {"volume_Å3_per_atom": 29.83, "density_g_per_cm3": 2.65, "formation_energy_eV_per_atom": -0.442, "band_gap_eV": 0.39, "least_direct_gap_eV": 0.39, "magnetic_order": "none"}, "structure": {"cell": {"a": 5.372, "c": 9.55}, "sites": [["Na", "2b", 0, 0, 0.25], ["Na", "4f", "1/3", "2/3", 0.5825], ["Sb", "2c", "1/3", "2/3", 0.25]], "relaxed_in": "PBE", "starting_structure": "a measured one from the Crystallography Open Database", "before_relaxation": {"space_group": "P6_3/mmc", "cell": {"a": 5.355, "c": 9.496}, "sites": [["Na", "2b", 0, 0, 0.25], ["Na", "4f", "1/3", "2/3", 0.583], ["Sb", "2c", "1/3", "2/3", 0.25]]}}, "measured": ["Measured at an unlisted temperature: a = 5.355 Å and c = 9.496 Å (Zeitschrift für Physikalische Chemie, Abteilung B: Chemie der Elementarprozesse, Aufbau der Materie 37, 323, 1937; COD 1010292). Cells that old were often given in kX units, and so may be 0.2% too short. The relaxed volume is 1.2% larger. In the measured cell, the relaxed fractional coordinates put every atom within 0.01 Å of its measured place."], "notes_on_the_results": {"notes": ["Relaxed Na₃Sb: space group P6_3/mmc, 8 atoms in the primitive cell, 29.83 Å³ per atom, 2.65 g/cm³", "Neighbours: Na1 has 3 Sb at 3.10 Å and 6 Na at 3.49 Å. Na2 has 4 Sb (1 at 3.18 and 3 at 3.49 Å) and 7 Na (1 at 3.20, 3 at 3.48 and 3 at 3.49 Å). Sb has 11 Na (3 at 3.10, 2 at 3.18 and 6 at 3.49 Å).", "Formation energy: −0.442 eV per atom, from bcc Na (space group Im-3m) and rhombohedral Sb (space group R-3m).", "Magnetism: no moments survive from a start with parallel spins.", "Band gap (PBE): 0.39 eV, direct, at Γ."]}, "run_times": {"this_calculation": ["VASP, PBE single point, 2 runs (8 atoms): 55 s (144 k-points) and 2.2 min (32 k-points, spin-polarised, light settings) on 16 vCPUs (AMD EPYC).", "The learned potential PET-OMat, finite-difference Hessian to precondition DFT's relaxation (8 atoms): 7 s on 4 vCPUs (Intel Xeon).", "VASP, PBE relaxation (8 atoms, 75 k-points, 3 steps): 89 s on 16 vCPUs (AMD EPYC).", "VASP, PBE single point with band energies (8 atoms, 144 k-points, bands at 67 k-points): 64 s on 16 vCPUs (Intel Xeon).", "Together these used 91 vCPU-minutes."]}}